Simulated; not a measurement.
{"formula": "MgIn2Te4", "space_group": "I-42m", "property": "Bader charges", "method": {"name": "r²SCAN+rVV10, with Bader's analysis of the density", "program": "our DFT code", "known_error": "In our tests on over 100 crystals, our DFT code's and VASP's mean charges of an element differed by 0.01 e in the median, and by about 0.3 e at most, in perchlorates, where our DFT code's match a calculation with all the electrons."}, "notes": ["A Bader charge is not an oxidation state: in a salt it's usually smaller, and in an alloy it also counts how the atoms share the space.", "Our own script averages the atoms' charges, and gives any maximum of the density on a bond between two like atoms of a non-metal or metalloid to those atoms.", "The values leave out spin–orbit coupling.", "The remaining notes are on the crystal's structure and ground state.", "Without spin–orbit coupling, a narrow gap in r²SCAN+rVV10 of a compound of Sb, Te, Hg or Tl can be too wide as well as too narrow.", "With spin–orbit coupling a gap in r²SCAN+rVV10 is usually too narrow, so it needn't be nearer the real one than the gap without."], "values": {"mean_charges_e": {"Mg": 1.59, "In": 0.82, "Te": -0.81}, "mean_basin_volumes_Å3": {"Mg": 7.7, "In": 24.5, "Te": 47.2}}, "structure": {"cell": {"a": 6.239, "c": 12.61}, "sites": [["Mg", "2a", 0, 0, 0], ["In", "4d", 0, 0.5, 0.25], ["Te", "8i", 0.227, 0.227, 0.3871]], "relaxed_in": "r²SCAN+rVV10", "starting_structure": "a calculated one from the Materials Project"}, "ground_state": {"method": "r²SCAN+rVV10", "program": "our DFT code", "energy_above_hull_meV_per_atom": 0, "magnetic_order": "none"}, "run_times": {"this_property": ["Our DFT code, r²SCAN+rVV10 single point with Bader charges (7 atoms, 147 k-points): 23 s on 4 vCPUs (AMD EPYC)."]}}